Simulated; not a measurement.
{"formula": "YNiSn3", "space_group": "Pbcm", "property": "electric field gradients and quadrupole couplings", "method": {"name": "r²SCAN", "program": "our DFT code", "known_error": "In our tests on 74 crystals, 83 quadrupole couplings of various elements lay typically 10% from the measured ones, and within 25% four times in five, though small ones can be far off."}, "notes": ["The gradients are for atoms at rest. Vzz is the tensor's principal value of largest size. A coupling is the size of eQVzz/h, for the isotope's tabulated quadrupole moment Q (Stone, IAEA, INDC(NDS)-0833, 2021). A site's number counts its element's sites in the structure's order.", "Spin–orbit coupling is left out, which can move the gradients at and beside Sn. In our tests it moved some heavy elements' by next to nothing, and Bi's in Bi₂Se₃ by over half.", "The gradient at Ni is less sure than the known error says. In our repeats of gradients over 0.3 × 10²¹ V/m² that passed our other checks, our DFT code's and VASP's sizes differed by over a quarter at 17 of 48 sites of Ni and 12 of 44 of Ir, against 4% of all others."], "caution": "Some of these results are doubtful; see the notes after them.", "values": {"sites": {"Y": {"Vzz_1e21_V_per_m2": 1.78, "asymmetry": 0.92}, "Ni": {"Vzz_1e21_V_per_m2": 1.31, "asymmetry": 0.77, "Vzz_axis": "at 34° to its shortest bond (to Sn)", "isotope": "61Ni", "quadrupole_coupling_size_MHz": 5.14, "highest_NQR_line_MHz": 2.82}, "Sn1": {"Vzz_1e21_V_per_m2": -19.4, "asymmetry": 0.05}, "Sn2": {"Vzz_1e21_V_per_m2": 20.5, "asymmetry": 0.13}, "Sn3": {"Vzz_1e21_V_per_m2": -18.2, "asymmetry": 0.19}}}, "structure": {"cell": {"a": 12.462, "b": 6.067, "c": 5.969}, "sites": [["Y", "4d", 0.1998, 0.0108, 0.25], ["Ni", "4c", 0.3938, 0.25, 0], ["Sn", "4c", 0.9989, 0.25, 0], ["Sn", "4d", 0.2827, 0.517, 0.25], ["Sn", "4d", 0.4487, 0.9105, 0.25]], "relaxed_in": "r²SCAN", "starting_structure": "a calculated one from the Alexandria database"}, "ground_state": {"method": "r²SCAN", "program": "our DFT code", "energy_above_hull_meV_per_atom": 55, "magnetic_order": "none"}, "notes_on_the_results": {"notes": ["By Löwdin's projections, Ni's d orbitals hold 8.93 electrons, and dxy + dx²−y² − (dxz + dyz)/2 − dz² is +0.05, with z along the axis of Vzz. These counts move charge from anions to cations, so they compare only between sites with like neighbours, and to about 0.03 electron. A positive imbalance makes Vzz more positive, but uneven p orbitals, which aren't counted, often outweigh it.", "At Y, Sn1, Sn2 and Sn3, a coarser mesh of k-points may change the gradient by up to a quarter, or by 0.04 × 10²¹ V/m² where it is small.", "Where the asymmetry is near 1, Vzz's sign and axis say little.", "The remaining notes are on the crystal's structure and ground state.", "Another structure of this formula, one built by analogy with a form of YNiGe₃, in space group Cmmm, lies 41 meV per atom below the crystal."]}, "run_times": {"this_property": ["Our DFT code, r²SCAN single point with electric field gradients, 2 runs (20 atoms): 30 s (196 k-points) and 42 s (448 k-points) on 16 vCPUs (Intel Xeon).", "Our DFT code, r²SCAN single point (20 atoms, 196 k-points): 46 s on 16 vCPUs (Intel Xeon).", "Together these used 31 vCPU-minutes."]}}